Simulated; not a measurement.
{"formula": "Mg3SeS2", "space_group": "Immm", "property": "point defect", "of": {"defect": "Al on Mg's site", "site": ["Mg", "4i", 0, 0, 0.3254]}, "method": {"name": "HSE06 supercell at one k-point, with the atoms held where r²SCAN left them after a search in PBEsol, and corrected for its size", "program": "VASP 6.6.1, with our DFT code for the band gap and the permittivities, and pydefect 0.10.1 for the correction", "known_error": "Twenty donors' levels were 0.13 eV from measured ones on average, but the eight deeper than 0.1 eV were 0.3 off and the worst 1.2."}, "notes": ["Charges from +1 to −1 were calculated, in a supercell of 54 atoms whose images lie 11.2 Å apart. There, at one mean-value k-point, away from Γ, VASP relaxed twelve defect structures with PBEsol, and then, with r²SCAN, the best at each charge that the defect held. A relaxation stops, often at its first step in the second functional, once it is predicted to gain under 4 meV more in the first or 8 meV in the second, and that gain is counted. One that runs out of steps may have up to 50 meV left. The size correction (after Kumagai and Oba) uses a static permittivity of 15.5 to 17.0 by axis. Of two sites it is on the one that is lowest at a charge of +1, by 0.10 eV in PBEsol. Its other charges were started only there, and on another site its levels may differ.", "Only the nearest neighbours are listed, so longer bonds may be left out.", "The remaining notes are on the crystal's structure and ground state.", "The gap in r²SCAN is typically 20 to 30% too narrow, by our tests."], "caution": "Some of these results are doubtful; see the notes after them.", "structure": {"cell": {"a": 3.74, "b": 5.302, "c": 11.236}, "sites": [["Mg", "2a", 0, 0, 0], ["Mg", "4i", 0, 0, 0.3254], ["Se", "2d", 0.5, 0, 0.5], ["S", "4j", 0.5, 0, 0.1665]], "relaxed_in": "r²SCAN", "starting_structure": "a calculated one from the Alexandria database"}, "values": {"host_band_gap_eV": 3.22, "stable_charges": null, "transition_levels": [{"charges": "+1/0", "above_valence_band_eV": null, "below_conduction_band_eV": null}, {"charges": "0/-1", "above_valence_band_eV": null, "below_conduction_band_eV": null}]}, "ground_state": {"method": "r²SCAN", "program": "our DFT code", "energy_above_hull_meV_per_atom": 15, "magnetic_order": "none"}, "notes_on_the_results": {"notes": ["VASP then ran HSE06 on four of the defect's structures and on the perfect cell, with the atoms held. Those are the states that were stable in r²SCAN or might become so, and the hybrid hasn't tested any other charge. The valence-band top is the perfect cell's highest level, moved by r²SCAN's step from its k-point to the true top, and the gap of 3.2 eV is HSE06's by our DFT code.", "As the Fermi level rises through the gap, the defect's charge seems to go from +1 to 0, then −1. (+1/0) isn't settled: at a charge of 0, the study in r²SCAN, with self-interaction taken out, traps its electron, and the hybrid binds it less than that study does, and by under 0.6 eV if at all, on a structure from that study. Whatever that state's energy, the charges +1 and −1 cross 2.97 eV above the valence-band top and 0.25 eV below the conduction-band bottom, so the donor level is at least that deep. (0/−1) isn't settled: at a charge of 0, the study in r²SCAN, with self-interaction taken out, traps its electron, and the hybrid binds it less than that study does, and by under 0.6 eV if at all, on a structure from that study. The charge of −1 may not be stable at all, since the state at a charge of 0 may lie lower.", "Counting from the valence-band top, the study from r²SCAN's energies, in the same gap, has (+1/0) at 2.49 eV. That study's energy at a charge of 0 isn't plain r²SCAN's, whose self-interaction tends to spread a carrier. The trapped electron's energy is taken from its orbital, as calculated in the same structure without that carrier. Not all of that study's levels are settled.", "At a charge of +1, it has 4 S at 2.44 to 2.51 Å and 2 Se at 2.60 Å, where Mg had 4 S at 2.59 to 2.65 Å and 2 Se at 2.71 Å. At a charge of −1, it has 4 S at 2.69 to 2.75 Å and 2 Se at 2.79 Å, where Mg had 4 S at 2.59 to 2.65 Å and 2 Se at 2.71 Å.", "With self-interaction taken out, the study in r²SCAN traps an electron 0.73 eV from the conduction-band bottom, at a charge of 0. Methods can differ by half an eV or more on such a carrier, even on one structure.", "These further numbers aren't settled. A state at a charge of 0 isn't counted, since a carrier is bound less than in r²SCAN with its self-interaction taken out. If it is counted, then by HSE06's own states, at +1, 0 and −1, (+1/0) lies 0.33 eV below the conduction-band bottom, and (0/−1) lies 0.17 eV below the conduction-band bottom.", "No starting structure put a second electron into the first one's distortion, so a state with two may lie lower than any here, which would deepen its level or add one.", "HSE06 often makes so wide a gap too narrow, by a few tenths of an eV or, in the widest, by over 2 eV, so levels may lie further from one edge or both than is given, and one just inside the true gap may be missed."]}, "run_times": {"this_property": ["Our DFT code, r²SCAN single point (6 atoms, 72 k-points): 7 s on 4 vCPUs (AMD EPYC).", "Our DFT code, HSE06 single point with band energies (6 atoms, 72 k-points, bands at 1 k-point): 22 s on 16 vCPUs (AMD EPYC).", "Our DFT code, r²SCAN single point with band energies (6 atoms, 243 k-points, bands at 4 k-points): 10 s on 4 vCPUs (AMD EPYC).", "Our DFT code, r²SCAN DFPT Γ-point phonons, permittivity and Born charges with their ground state (6 atoms, 135 k-points, further k-points of its own for the field's response): 13 s on 16 vCPUs (AMD EPYC).", "pydefect, finite-size charge corrections, 21 runs: 2 to 3 s each on 4 vCPUs, summing to 49 s.", "Its runs, timed or not, include those on the perfect crystal, and the semilocal search for the defect's structures."]}}